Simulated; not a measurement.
{"formula": "AgNb3O8", "space_group": "Cm", "property": "electric field gradients and quadrupole couplings", "method": {"name": "r²SCAN", "program": "dft", "known_error": "In our tests on 74 crystals, 83 quadrupole couplings of various elements lay typically 10% from the measured ones, and within 25% four times in five, though small ones can be far off."}, "notes": ["The gradients are for atoms at rest. Vzz is the tensor's principal value of largest size. A coupling is the size of eQVzz/h, for the isotope's tabulated quadrupole moment Q (Stone, IAEA, INDC(NDS)-0833, 2021). A site's number counts its element's sites in the structure's order.", "The remaining notes are on the crystal's structure and ground state.", "r²SCAN puts Cu's and Ag's filled d levels too high, so such a compound's gap is typically 0.8 to 1.5 eV too narrow, and can close."], "structure": {"cell": {"a": 13.087, "b": 3.829, "c": 7.298, "beta": 107.48}, "sites": [["Ag", "2a", 0, 0, 0], ["Nb", "2a", 0.0363, 0, 0.5403], ["Nb", "2a", 0.2632, 0, 0.9954], ["Nb", "2a", 0.3294, 0, 0.5475], ["O", "2a", 0.1199, 0, 0.8471], ["O", "2a", 0.1866, 0, 0.543], ["O", "2a", 0.2988, 0, 0.285], ["O", "2a", 0.3621, 0, 0.8514], ["O", "2a", 0.5031, 0, 0.5785], ["O", "2a", 0.7709, 0, 0.0261], ["O", "2a", 0.8757, 0, 0.5777], ["O", "2a", 0.9921, 0, 0.289]], "relaxed_in": "r²SCAN", "starting_structure": "a calculated one from the Alexandria database"}, "values": {"sites": {"Ag": {"Vzz_1e21_V_per_m2": -12.0, "asymmetry": 0.39}, "Nb1": {"Vzz_1e21_V_per_m2": -11.8, "asymmetry": 0.37, "Vzz_axis": "towards a neighbouring O", "isotope": "93Nb", "quadrupole_coupling_size_MHz": 91.0, "highest_NQR_line_MHz": 15.0}, "Nb2": {"Vzz_1e21_V_per_m2": -18.4, "asymmetry": 0.23, "Vzz_axis": "along b (towards a neighbouring O)", "isotope": "93Nb", "quadrupole_coupling_size_MHz": 142, "highest_NQR_line_MHz": 23.6}, "Nb3": {"Vzz_1e21_V_per_m2": -8.62, "asymmetry": 0.1, "Vzz_axis": "along c (towards a neighbouring O)", "isotope": "93Nb", "quadrupole_coupling_size_MHz": 66.7, "highest_NQR_line_MHz": 11.1}, "O1": {"Vzz_1e21_V_per_m2": -4.3, "asymmetry": 0.45, "isotope": "17O", "quadrupole_coupling_size_MHz": 2.66, "highest_NQR_line_MHz": 0.771}, "O2": {"Vzz_1e21_V_per_m2": -5.37, "asymmetry": 0.16, "isotope": "17O", "quadrupole_coupling_size_MHz": 3.32, "highest_NQR_line_MHz": 0.992}, "O3": {"Vzz_1e21_V_per_m2": 2.28, "asymmetry": 0.04, "isotope": "17O", "quadrupole_coupling_size_MHz": 1.41, "highest_NQR_line_MHz": 0.423}, "O4": {"Vzz_1e21_V_per_m2": 2.1, "asymmetry": 0.78, "isotope": "17O", "quadrupole_coupling_size_MHz": 1.3, "highest_NQR_line_MHz": 0.357}, "O5": {"Vzz_1e21_V_per_m2": -4.99, "asymmetry": 0.67, "isotope": "17O", "quadrupole_coupling_size_MHz": 3.09, "highest_NQR_line_MHz": 0.862}, "O6": {"Vzz_1e21_V_per_m2": -0.97, "asymmetry": 0.74, "isotope": "17O", "quadrupole_coupling_size_MHz": 0.601, "highest_NQR_line_MHz": 0.166}, "O7": {"Vzz_1e21_V_per_m2": -4.49, "asymmetry": 0.72, "isotope": "17O", "quadrupole_coupling_size_MHz": 2.78, "highest_NQR_line_MHz": 0.77}, "O8": {"Vzz_1e21_V_per_m2": -1.39, "asymmetry": 0.28, "isotope": "17O", "quadrupole_coupling_size_MHz": 0.859, "highest_NQR_line_MHz": 0.254}}}, "ground_state": {"method": "r²SCAN", "program": "dft", "energy_above_hull_meV_per_atom": 72, "magnetic_order": "none"}, "notes_on_the_results": {"notes": ["By Löwdin's projections, Nb1's d orbitals hold 3.04 electrons, and dxy + dx²−y² − (dxz + dyz)/2 − dz² is −0.27, with z along the axis of Vzz; Nb2's d orbitals hold 3.04 electrons, and dxy + dx²−y² − (dxz + dyz)/2 − dz² is −0.03, with z along the axis of Vzz; Nb3's d orbitals hold 3.01 electrons, and dxy + dx²−y² − (dxz + dyz)/2 − dz² is −0.12, with z along the axis of Vzz. These counts move charge from anions to cations, so they compare only between sites with like neighbours, and to about 0.03 electron. A positive imbalance makes Vzz more positive, but uneven p orbitals, which aren't counted, often outweigh it.", "The remaining notes are on the crystal's structure and ground state.", "Another structure of this formula, one built by analogy with a form of AgTa₃O₈, in space group P2_1/c, lies 72 meV per atom below the crystal.", "Another structure of this formula, a measured one (COD 7209349) in space group Ibam, lies 63 meV per atom below the crystal."]}, "run_times": {"this_property": ["r²SCAN single point with electric field gradients (12 atoms, 225 k-points): 41 s on 4 vCPUs (Intel Xeon).", "r²SCAN single point (12 atoms, 225 k-points): 54 s on 4 vCPUs (Intel Xeon).", "Together these used 6.3 vCPU-minutes."]}}